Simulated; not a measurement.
{"formula": "Cs2PdBr4", "space_group": "P4/mmm", "property": "relaxed structure and formation energy", "method": {"name": "r²SCAN+rVV10", "program": "dft"}, "notes": ["A learned potential took the relaxation's first steps, and DFT finished it. No distortion of lower symmetry was looked for, except any that an order of spins or orbitals brings, so the crystal may be unstable against one.", "The hull is built from a list of measured and predicted phases of these elements, in the same method. Most of those were relaxed by a learned potential and then loosely by DFT, which in a few left the potential's cell as it was.", "In our tests the cohesive energies of 22 transition metals missed by 0.4 eV per atom on average, and a compound carries its elements' errors in proportion.", "The formation energy is relative to bcc Cs, fcc Pd (ferromagnetic in r²SCAN+rVV10, unlike the real metal; the moments lower that metal by about 10 meV per Pd atom) and solid Br₂.", "Our list of phases has no other structure of this formula, so none was compared.", "In our tests on compounds of Rh, Ir, Pd, Pt or Au with oxygen or a halogen, the gap in r²SCAN+rVV10 was typically 30 to 50% narrower than HSE06's, which may itself be too wide."], "structure": {"cell": {"a": 7.694, "c": 4.813}, "sites": [["Cs", "2e", 0, 0.5, 0.5], ["Pd", "1a", 0, 0, 0], ["Br", "4j", 0.2261, 0.2261, 0]], "relaxed_in": "r²SCAN+rVV10", "before_relaxation": {"source": "a calculated one, made by putting other elements into a structure from the Materials Project or the Crystallography Open Database and relaxing it with the learned potential PET-OMat", "space_group": "P4/mmm", "cell": {"a": 7.947, "c": 4.986}, "sites": [["Cs", "2e", 0, 0.5, 0.5], ["Pd", "1a", 0, 0, 0], ["Br", "4j", 0.2204, 0.2204, 0]]}}, "values": {"formation_energy_eV_per_atom": -1.364, "energy_above_hull_meV_per_atom": 21, "cohesive_energy_eV_per_atom": 3.07, "band_gap_eV": 1.64, "gap_is_direct": true, "least_direct_gap_eV": 1.64, "density_g_per_cm3": 4.03, "volume_Å3_per_atom": 40.71, "magnetic_order": "none", "dimensions_of_bonding": 3, "is_polar": false, "nearest_neighbours_Å": {"Pd–Br": 2.46, "Cs–Br": 3.64}, "neighbours": {"Cs": "8 Br at 3.64 Å [distorted CsBr₈ cube]", "Pd": "4 Br at 2.46 Å [PdBr₄ square]", "Br": "1 Pd at 2.46 Å and 4 Cs at 3.64 Å"}, "lowest_mixture_of_other_formulas": [{"formula": "CsPdBr3", "space_group": "Pm-3m", "share_of_atoms": 0.714, "formation_energy_eV_per_atom": -1.116, "structure_is_from": "the Materials Project"}, {"formula": "CsBr", "space_group": "Pm-3m", "share_of_atoms": 0.286, "formation_energy_eV_per_atom": -2.06, "structure_is_from": "the Materials Project"}], "energy_above_that_mixture_meV_per_atom": 21}, "notes_on_the_results": {"notes": ["The relaxed crystal is itself among the listed phases, one built by analogy with a form of K₂PdBr₄.", "No moments survive from a start with parallel spins.", "The band gap is direct, at M."], "on_the_method": {"known_error": "On compounds with a large volume per atom in our tests, it missed measured formation enthalpies by 0.06 eV per atom and volumes by 1.7% on average. Its competing phases and elements may have used any of our builds. Put on one zero, their energies agreed within 0.13 meV per atom in nine of ten, but about one magnetic run in fifty ended in another state."}}, "run_times": {"relaxation_and_ground_state": ["r²SCAN+rVV10 single point (7 atoms, 45 k-points, spin-polarised): 14 s on 4 vCPUs (Intel Xeon).", "r²SCAN+rVV10 relaxation (7 atoms, 45 k-points, 5 steps): 12 s on 4 vCPUs (Intel Xeon).", "r²SCAN+rVV10 relaxation (7 atoms, 128 k-points, 2 steps): 15 s on 16 vCPUs (Intel Xeon).", "r²SCAN+rVV10 single point with band energies, 2 runs (7 atoms, 45 k-points): 10 s (bands at 8 k-points) and 16 s (bands at 43 k-points) on 4 vCPUs (Intel Xeon).", "Together these used 7.5 vCPU-minutes."]}}